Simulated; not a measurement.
{"formula": "SrIrGa2", "space_group": "Pmmn", "property": "Bader charges", "method": {"name": "r²SCAN, with Bader's analysis of the density", "program": "our DFT code", "known_error": "In our tests on over 100 crystals, our DFT code's and VASP's mean charges of an element differed by 0.01 e in the median, and by about 0.3 e at most, in perchlorates, where our DFT code's match a calculation with all the electrons."}, "notes": ["A Bader charge is not an oxidation state: in a salt it's usually smaller, and in an alloy it also counts how the atoms share the space.", "Our own script averages the atoms' charges, and gives any maximum of the density on a bond between two like atoms of a non-metal or metalloid to those atoms.", "Electrons between the atoms, as in an electride, count as an atom's unless the density has a maximum there.", "The values leave out spin–orbit coupling."], "caution": "The crystal's structure or ground state is in some doubt; see the notes after the results.", "structure": {"origin_choice": 2, "cell": {"a": 4.244, "b": 6.67, "c": 6.134}, "sites": [["Sr", "2a", 0.25, 0.25, 0.0996], ["Ir", "2b", 0.25, 0.75, 0.3542], ["Ga", "4e", 0.25, 0.0413, 0.6213]], "relaxed_in": "r²SCAN", "starting_structure": "a calculated one from the Alexandria database"}, "values": {"mean_charges_e": {"Sr": 1.37, "Ir": -1.65, "Ga": 0.14}, "mean_basin_volumes_Å3": {"Sr": 20.3, "Ir": 29.9, "Ga": 18.3}}, "ground_state": {"method": "r²SCAN", "program": "our DFT code", "energy_above_hull_meV_per_atom": 46, "magnetic_order": "none"}, "notes_on_the_results": {"notes": ["The remaining notes are on the crystal's structure and ground state.", "Another structure of this formula, one built by analogy with a form of SrIrIn₂, in space group Cmcm, lies 18 meV per atom below the crystal."]}, "run_times": {"this_property": ["Our DFT code, r²SCAN single point with Bader charges (8 atoms, 480 k-points): 53 s on 4 vCPUs (Intel Xeon)."]}}